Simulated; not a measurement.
{"formula": "Rh2FeIn", "space_group": "P4/mmm", "property": "magnetic ground state among collinear orders", "method": {"name": "r²SCAN", "program": "dft", "known_error": "On metals of V to Ni other than oxides and halides in our tests, it told rightly whether a magnet has a net moment or is an antiferromagnet in 82 of 96, made strong magnets' net moments 14% too large on average, and gave moments to 13 of 22 that have no magnetic order. Its competing phases and elements may have used any of our builds. Put on one zero, their energies agreed within 0.13 meV per atom in nine of ten, but about one magnetic run in fifty ended in another state."}, "notes": ["The moments are spins alone, and a site's is that within a sphere whose radius is about 0.4 of its atom's shortest bond.", "r²SCAN puts the magnetic metals Cr, Fe and Co too low in energy beside many of their compounds, so one that has been made can seem unstable, most of all where that element is among its competing phases.", "Plain r²SCAN's moments in the antiferromagnetic metals that we tested were about right where the measured ones are large, but 1 to 2 μB too high where those are about 2 μB or less. Plain r²SCAN also gives moments, small or large, to many metals that have no magnetic order."], "caution": "Some of these results are doubtful; see the notes after them.", "structure": {"cell": {"a": 3.087, "c": 6.276}, "sites": [["Rh", "2g", 0, 0, 0.2276], ["Fe", "1c", 0.5, 0.5, 0], ["In", "1d", 0.5, 0.5, 0.5]], "relaxed_in": "r²SCAN", "starting_structure": "a calculated one from the Alexandria database"}, "values": {"magnetic_order": "antiferromagnetic", "kind_of_order_is_decided_in_this_method": true, "net_moment_μB_per_formula_unit": 0.0, "site_moments_μB": {"Rh": [0.63, -0.63], "Fe": [3.47, -3.47]}, "list_of_orders": [{"order": "the ground state's order (spins opposed in none of the Fe–Fe pairs at 3.09 Å, none at 4.37 Å and all at 6.28 Å)", "energy_meV_per_magnetic_atom": -22}, {"order": "spins opposed in none of the Fe–Fe pairs at 3.09 Å, none at 4.37 Å and half at 6.28 Å", "energy_meV_per_magnetic_atom": -4.9}, {"order": "parallel spins", "energy_meV_per_magnetic_atom": 0}, {"order": "spins opposed in half of the Fe–Fe pairs at 3.09 Å, all at 4.37 Å and all at 6.28 Å", "energy_meV_per_magnetic_atom": 137}, {"order": "spins opposed in all of the Fe–Fe pairs at 3.09 Å, none at 4.37 Å and none at 6.28 Å", "energy_meV_per_magnetic_atom": 155}]}, "ground_state": {"method": "r²SCAN", "program": "dft", "energy_above_hull_meV_per_atom": 8}, "notes_on_the_results": {"notes": ["By their coarse meshes of k-points, the list's energies can be several meV off.", "Spins are parallel out to 6.17 Å, and opposed in all of the Fe–Fe pairs at 6.28 Å and in none at 6.90 Å. The spins form alternating (001) layers, 6.3 Å apart.", "This is the lowest state found from ten collinear starts. The list's distances and energies, per Fe, are from rougher runs with fewer k-points, on the structure relaxed from parallel spins. With the full k-points, and relaxed only where that promised a gain, this state lies 26 meV per Fe below parallel spins. Relaxing this order promised next to no gain, so its structure is the one to which the parallel start relaxed. The list leaves out further states, from +139 up."]}}